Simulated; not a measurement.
{"formula": "ZrTiMn", "space_group": "Imma", "property": "a calculation that gave no result", "of": {"calculation": "magnetocrystalline anisotropy", "settings": {"functional": "r2SCAN", "self-consistent": false}}, "method": {"name": "magnetocrystalline anisotropy, for the crystal as relaxed in r²SCAN", "program": "dft"}, "notes": ["The remaining notes are on the crystal's structure and ground state.", "r²SCAN can give a metal moments that are too large, or that the real one lacks, and can choose the wrong order.", "r²SCAN's large moments on Mn made several metals' volumes over 5% too large in our tests."], "structure": {"cell": {"a": 5.392, "b": 5.388, "c": 7.537}, "sites": [["Zr", "4e", 0, 0.25, 0.6216], ["Ti", "4a", 0, 0, 0], ["Mn", "4c", 0.25, 0.25, 0.25]], "relaxed_in": "r²SCAN", "starting_structure": "a calculated one from the Alexandria database"}, "ground_state": {"method": "r²SCAN", "program": "dft", "energy_above_hull_meV_per_atom": 10, "magnetic_order": "ferrimagnetic"}, "notes_on_the_results": {"notes": ["The anisotropy is not settled, since the spins' response to spin–orbit coupling comes out unstable. An unstable response may be the method's fault, or the calculated collinear order may be no minimum."]}, "run_times": {"this_calculation": ["r²SCAN single point with force-theorem magnetic anisotropy, stopped by an error, 3 runs (6 atoms, 7×7×7 k-mesh, spin-polarised): 20 to 35 s each on 16 vCPUs (AMD EPYC), summing to 77 s."]}}